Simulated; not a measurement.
{"material": "amorphous HfO₂", "defect": "interstitial N", "method": "These results are calculated by density functional theory, in the hybrid HSE06 unless a key names another functional. The film is modelled by 6 periodic cells, with no surface, which were chosen from 12 for a low energy and a wide gap. First the learned potential PET-MAD-S 1.6 quenched them from the melt at about 70 K/ps, with springs to keep hot anions from pairing. r²SCAN then aged each by keeping whichever of over 100 local disturbances lowered it, and r²SCAN+rVV10 relaxed it to zero stress. Plain r²SCAN then relaxed its atoms once more. Each site is a random hollow of a cell. The film only relaxes about the defect, and isn't melted or annealed with it, so an impurity that was there during growth may be bonded otherwise. The search can move the defect by a bond or more, and to another place at each charge. Our plane-wave PAW DFT code relaxed each charge at fixed volume and spin, first in r²SCAN (500 eV) from distorted starts and from the neighbouring charges' structures, and then in HSE06 (450 eV) from the best of those, at Γ. Spin–orbit coupling and zero-point motion are left out. Charged cells have Kumagai and Oba's correction, and vertical levels that of Gake et al., both in our own code, with the film's dielectric constants from perturbation theory in r²SCAN, at Γ in one to three of its cells.", "known_error": "In our tests, mostly on vacancies, H and main-group guests in oxides and nitrides, a site's thermodynamic level in HSE06 moved by 0.05 eV in VASP at the same structures (root mean square), by 0.2 in a cell four times as large, and by 0.2 with 60% more starts, which moved a mean of six sites by 0.1. Most hardly moved, and a few by 1 eV or more. Those starts moved HSE06's vertical levels by 0.4 eV, and formation energies in both HSE06 and r²SCAN by 0.2, apart from two sites in Si₃N₄. Where we compared them, HSE06's gaps of such cells lay from about 1.5 eV under measured ones (SiO₂ and AlN) to about 1 over (Nb₂O₅), so whether a level near an edge is in a real film's gap isn't settled.", "check_against_measurements": "In HSE06, eleven vertical levels in amorphous oxides were 0.9 eV from measured absorption, photoemission and detrapping energies (root mean square), which misses our bar of 0.6, though an absorption also has the attraction that these leave out. The error in a change was 1.2 eV, against 2.1 for predicting none. HSE06's thermodynamic levels in two silicate glasses failed against redox potentials in melts: under 80% of pairs were in order, and changes were worse than predicting none. A melt compensates each charge and these cells don't, and the errors follow the defect's charge, by about 1 eV for each unit.", "definitions": "A level is the Fermi level at which two relaxed charges are equal in energy, whatever barrier lies between them. A vertical level keeps the atoms of its first charge, and has no attraction between electron and hole. Each method's edges are its own highest filled and lowest empty levels of the same cell with nothing added. They can be tail states, and they and the film's own traps can lie on the miscoordinated atoms that a fast quench leaves. U is the level at which a charge gains an electron less that at which it loses one. It is given only at sites where every carrier is on or beside the defect, so its mean needn't be the difference of the mean levels. A carrier counts as spread if under about half of it lies in a sphere of 15 atoms' volume. So small a cell can't hold a shallow, hydrogen-like state. A state with no unpaired electron is spin-restricted. Each method has its own state of each charge, which is the lowest that it found, except that one with a spread carrier has to be 0.7 eV lower to count, and one with a carrier trapped elsewhere 0.5 eV. Charges that weren't tried can be lower, as the film itself can trap further carriers. A bond is any contact within 0.45 Å of the covalent radii's sum that no third atom bridges at over 80°. Formation energies have the Fermi level at the method's own valence edge, and exchange atoms with N₂ molecules. They leave out what the glass itself gained, where undoing the defect shows a gain.", "charges_tried": ["+1", "0", "−1", "−2", "−3"], "sites": 6, "levels": [{"charges": "+1/0", "above_valence_edge_in_hse06_ev": {"mean": 2.52, "standard_deviation": 0.31, "sites": 6}, "below_conduction_edge_in_hse06_ev": {"mean": 3.1, "standard_deviation": 0.3, "sites": 6}, "above_valence_edge_by_site_in_hse06_ev": [2.61, 2.32, 2.68, 2.19, 2.28, 3.02], "above_valence_edge_in_r2scan_ev": {"mean": 1.68, "standard_deviation": 0.33, "sites": 6}}, {"charges": "0/−1", "above_valence_edge_in_hse06_ev": {"mean": 2.47, "standard_deviation": 0.28, "sites": 6}, "below_conduction_edge_in_hse06_ev": {"mean": 3.15, "standard_deviation": 0.34, "sites": 6}, "above_valence_edge_by_site_in_hse06_ev": [1.97, 2.59, 2.36, 2.59, 2.51, 2.81], "above_valence_edge_in_r2scan_ev": {"mean": 1.66, "standard_deviation": 0.3, "sites": 6}}, {"charges": "−1/−2", "above_valence_edge_in_hse06_ev": {"mean": 3.48, "standard_deviation": 0.49, "sites": 6}, "below_conduction_edge_in_hse06_ev": {"mean": 2.14, "standard_deviation": 0.44, "sites": 6}, "above_valence_edge_by_site_in_hse06_ev": [3.52, 2.74, 3.41, 4.0, 4.02, 3.2], "above_valence_edge_in_r2scan_ev": {"mean": 2.52, "standard_deviation": 0.43, "sites": 6}}, {"charges": "−2/−3", "above_valence_edge_in_hse06_ev": {"mean": 2.6, "standard_deviation": 0.32, "sites": 6}, "below_conduction_edge_in_hse06_ev": {"mean": 3.02, "standard_deviation": 0.38, "sites": 6}, "above_valence_edge_by_site_in_hse06_ev": [3.06, 2.64, 2.07, 2.48, 2.62, 2.71], "above_valence_edge_in_r2scan_ev": {"mean": 1.85, "standard_deviation": 0.28, "sites": 6}}, {"charges": "+1/−1", "above_valence_edge_in_hse06_ev": {"mean": 2.5, "standard_deviation": 0.22, "sites": 6}, "below_conduction_edge_in_hse06_ev": {"mean": 3.12, "standard_deviation": 0.25, "sites": 6}, "above_valence_edge_by_site_in_hse06_ev": [2.29, 2.46, 2.52, 2.39, 2.4, 2.91], "above_valence_edge_in_r2scan_ev": {"mean": 1.67, "standard_deviation": 0.22, "sites": 6}}, {"charges": "−1/−3", "above_valence_edge_in_hse06_ev": {"mean": 3.04, "standard_deviation": 0.28, "sites": 6}, "below_conduction_edge_in_hse06_ev": {"mean": 2.58, "standard_deviation": 0.28, "sites": 6}, "above_valence_edge_by_site_in_hse06_ev": [3.29, 2.69, 2.74, 3.24, 3.32, 2.95], "above_valence_edge_in_r2scan_ev": {"mean": 2.18, "standard_deviation": 0.25, "sites": 6}}], "vertical_levels": [{"from_charge": "+1", "to_charge": "0", "above_valence_edge_in_hse06_ev": {"mean": 4.26, "standard_deviation": 0.17, "sites": 2}, "below_conduction_edge_in_hse06_ev": {"mean": 1.42, "standard_deviation": 0.27, "sites": 2}, "above_valence_edge_by_site_in_hse06_ev": [null, null, 4.15, null, null, 4.38], "notes_on_hse06": ["At 4 of the 6 sites there is no value, as a carrier lay away from the defect, the orbital nearest the gap wasn't the defect's, the changed state wasn't found on it, or a calculation failed. The mean leaves such sites out."]}, {"from_charge": "0", "to_charge": "+1", "above_valence_edge_in_hse06_ev": {"mean": 0.65, "standard_deviation": 0.59, "sites": 6}, "below_conduction_edge_in_hse06_ev": {"mean": 4.97, "standard_deviation": 0.56, "sites": 6}, "above_valence_edge_by_site_in_hse06_ev": [0.03, 0.12, 1.25, 0.82, 0.29, 1.38]}, {"from_charge": "0", "to_charge": "−1", "above_valence_edge_in_hse06_ev": {"mean": 4.3, "standard_deviation": 0.32, "sites": 6}, "below_conduction_edge_in_hse06_ev": {"mean": 1.32, "standard_deviation": 0.35, "sites": 6}, "above_valence_edge_by_site_in_hse06_ev": [3.82, 4.32, 4.51, 4.34, 4.06, 4.73]}, {"from_charge": "−1", "to_charge": "0", "above_valence_edge_in_hse06_ev": {"mean": 0.69, "standard_deviation": 0.31, "sites": 6}, "below_conduction_edge_in_hse06_ev": {"mean": 4.92, "standard_deviation": 0.4, "sites": 6}, "above_valence_edge_by_site_in_hse06_ev": [0.37, 1.18, 0.36, 0.63, 0.87, 0.77]}, {"from_charge": "−2", "to_charge": "−1", "above_valence_edge_in_hse06_ev": {"mean": 0.63, "standard_deviation": 0.35, "sites": 6}, "below_conduction_edge_in_hse06_ev": {"mean": 4.99, "standard_deviation": 0.31, "sites": 6}, "above_valence_edge_by_site_in_hse06_ev": [0.74, 0.26, 0.32, 0.48, 1.2, 0.76]}, {"from_charge": "−2", "to_charge": "−3", "above_valence_edge_in_hse06_ev": {"mean": 4.29, "standard_deviation": 0.29, "sites": 6}, "below_conduction_edge_in_hse06_ev": {"mean": 1.33, "standard_deviation": 0.28, "sites": 6}, "above_valence_edge_by_site_in_hse06_ev": [4.38, 3.96, 3.99, 4.21, 4.48, 4.7]}, {"from_charge": "−3", "to_charge": "−2", "above_valence_edge_in_hse06_ev": {"mean": 1.35, "standard_deviation": 0.28, "sites": 6}, "below_conduction_edge_in_hse06_ev": {"mean": 4.27, "standard_deviation": 0.32, "sites": 6}, "above_valence_edge_by_site_in_hse06_ev": [1.86, 1.36, 1.03, 1.16, 1.35, 1.34]}], "u_by_charge_in_hse06_ev": {"0": {"mean": -0.05, "standard_deviation": 0.41, "sites": 6}, "−1": {"mean": 1.01, "standard_deviation": 0.6, "sites": 6}, "−2": {"mean": -0.89, "standard_deviation": 0.6, "sites": 6}}, "states_in_hse06": [{"charge": "+1", "sites_by_where_its_carriers_lie": {"on or beside the defect": 6}, "sites_where_it_is_the_lowest_of_the_charges_tried_somewhere_in_the_gap": 6, "sites_by_unpaired_electrons": {"0": 4, "2": 2}, "sites_by_element_with_most_spin": {"N": 2}, "sites_with_a_new_bond_between_anions": {"N–O": 6}, "spin_on_the_added_N_where_the_state_has_unpaired_electrons": {"mean": 1.14, "standard_deviation": 0.06, "sites": 2}, "bonds_of_the_added_N": {"Hf": {"mean_number": 1.8, "mean_length_angstrom": 2.48}, "O": {"mean_number": 1.7, "mean_length_angstrom": 1.39}}, "formation_energy_in_hse06_ev": {"mean": 1.15, "standard_deviation": 0.48, "sites": 6}, "formation_energy_in_r2scan_ev": {"mean": 1.79, "standard_deviation": 0.5, "sites": 6}}, {"charge": "0", "sites_by_where_its_carriers_lie": {"on or beside the defect": 6}, "sites_where_it_is_the_lowest_of_the_charges_tried_somewhere_in_the_gap": 3, "sites_by_unpaired_electrons": {"1": 6}, "sites_by_element_with_most_spin": {"N": 6}, "sites_with_a_new_bond_between_anions": {"N–O": 6}, "spin_on_the_added_N_where_the_state_has_unpaired_electrons": {"mean": 0.64, "standard_deviation": 0.07, "sites": 6}, "bonds_of_the_added_N": {"Hf": {"mean_number": 2.2, "mean_length_angstrom": 2.27}, "O": {"mean_number": 1.0, "mean_length_angstrom": 1.32}}, "formation_energy_in_hse06_ev": {"mean": 3.67, "standard_deviation": 0.31, "sites": 6}, "formation_energy_in_r2scan_ev": {"mean": 3.47, "standard_deviation": 0.32, "sites": 6}}, {"charge": "−1", "sites_by_where_its_carriers_lie": {"on or beside the defect": 6}, "sites_where_it_is_the_lowest_of_the_charges_tried_somewhere_in_the_gap": 6, "sites_by_unpaired_electrons": {"0": 6}, "sites_with_a_new_bond_between_anions": {"N–O": 6}, "bonds_of_the_added_N": {"Hf": {"mean_number": 3.0, "mean_length_angstrom": 2.21}, "O": {"mean_number": 1.0, "mean_length_angstrom": 1.49}}, "formation_energy_in_hse06_ev": {"mean": 6.14, "standard_deviation": 0.15, "sites": 6}, "formation_energy_in_r2scan_ev": {"mean": 5.13, "standard_deviation": 0.15, "sites": 6}}, {"charge": "−2", "sites_by_where_its_carriers_lie": {"on or beside the defect": 6}, "sites_where_it_is_the_lowest_of_the_charges_tried_somewhere_in_the_gap": 0, "sites_by_unpaired_electrons": {"1": 6}, "sites_by_element_with_most_spin": {"N": 6}, "spin_on_the_added_N_where_the_state_has_unpaired_electrons": {"mean": 0.77, "standard_deviation": 0.04, "sites": 6}, "bonds_of_the_added_N": {"Hf": {"mean_number": 2.8, "mean_length_angstrom": 2.14}}, "formation_energy_in_hse06_ev": {"mean": 9.62, "standard_deviation": 0.49, "sites": 6}, "formation_energy_in_r2scan_ev": {"mean": 7.65, "standard_deviation": 0.45, "sites": 6}}, {"charge": "−3", "sites_where_it_is_the_lowest_of_the_charges_tried_somewhere_in_the_gap": 6, "sites_by_unpaired_electrons": {"0": 6}, "bonds_of_the_added_N": {"Hf": {"mean_number": 3.5, "mean_length_angstrom": 2.17}}, "formation_energy_in_hse06_ev": {"mean": 12.22, "standard_deviation": 0.57, "sites": 6}, "formation_energy_in_r2scan_ev": {"mean": 9.5, "standard_deviation": 0.54, "sites": 6}}], "film": {"cells": 6, "atoms_in_a_cell": {"Hf": 36, "O": 72}, "atoms_of_all_its_cells_by_number_of_bonds_in_r2scan": {"Hf": {"5": 4, "6": 77, "7": 113, "8": 20, "9": 2}, "O": {"2": 9, "3": 265, "4": 152, "5": 6}}, "density_in_r2scan_rvv10_g_per_cm3": 9.64, "static_dielectric_constant_in_r2scan": 19.14, "electronic_dielectric_constant_in_r2scan": 4.52, "gap_in_hse06_ev": 5.62, "gap_in_r2scan_ev": 4.49, "cells_found_to_trap_one_hole_stably_with_nothing_added_in_hse06": "6 of 6", "level_of_that_hole_above_valence_edge_in_hse06_ev": {"mean": 1.0, "standard_deviation": 0.14, "sites": 6}, "cells_found_to_trap_one_electron_stably_with_nothing_added_in_hse06": "5 of 5", "level_of_that_electron_above_valence_edge_in_hse06_ev": {"mean": 5.04, "standard_deviation": 0.13, "sites": 5}}, "run_times": ["a batch of r²SCAN relaxations in our DFT code, 245 runs (108 to 109 atoms): 16 to 1,163 s each on 16 vCPUs (AMD EPYC, Intel Xeon).", "a batch of HSE06 relaxations in our DFT code, 45 runs (2 to 109 atoms): 13 to 747 s each on 16 vCPUs (AMD EPYC).", "a batch of HSE06 single points in our DFT code, 6 runs (109 atoms): 502 to 861 s each on 16 vCPUs (AMD EPYC)."]}